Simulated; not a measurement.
{"material": "amorphous Zr₀.₉Ta₀.₁O₂.₀₅ on Si", "family": "amorphous insulators on silicon, germanium and other cubic channels", "design": {"channel": "Si", "host": "Zr", "guest": "Ta", "share": 0.1, "nitrogen": 0}, "what": "one periodic stack of amorphous Zr₀.₉Ta₀.₁O₂.₀₅ and Si(001), with two interfaces", "formula": "Ta4Zr32O90Si88", "method": "A stack is periodic, with two abrupt interfaces on Si(001), and has no native oxide, interlayer, hydrogen or fixed charge. The insulator has just enough extra anions to take the electrons of the faces' cut bonds. The insulator was melted and quenched between the faces by the learned potential PET-MAD, with every mass set to 25 u, under restraints that keep the channel whole, its back bonds free of anions, the anions apart and the film unpolarised. Then r²SCAN relaxed it for up to about eight steps at one k-point, with the channel's inner planes held, and lined up the two sides by the potentials at their atoms. The insulator's edges are medians over 6 cells of the glass alone, which PET-MAD quenched and r²SCAN relaxed. They are from PBE0 with 1/ε∞ of exact exchange, in one snapshot of PET-MAD's zero-point and 300 K vibrations. The channel's edges are HSE06's at r²SCAN's lattice, with the valence edge raised as spin–orbit coupling raises r²SCAN's. The code is our DFT code, but for the channel's lattice and spin–orbit shift and the glass's ε∞, which are VASP's.", "check_against_measurements": {"summary": "This method failed its check, against internal photoemission from one group on 12 channels and photoemission from seven groups on silicon. Between channels, a change in the insulator's conduction edge over the channel's valence edge was 0.68 eV off (root mean square), where 0.5 was allowed and predicting no change gives 0.70. A change of insulator was 0.69 eV off for electrons, against 0.64, and 0.87 for holes, against 0.92. Without silica, both were about twice as far off as predicting no change. Against internal photoemission, the conduction edges of insulators other than silica lay 0.5 eV too low on silicon, on average, and 0.5 eV too high on germanium. Barriers for holes were 0.7 eV too high on average, and Al₂O₃'s and HfO₂'s on silicon 0.9 to 2.3 eV too high. Nine of the alloy channels weren't compared, SiGe among them. The channel's gap, which the barrier for electrons subtracts, is unchecked, as are the density, the permittivity and the bonds.", "properties": {}}, "caveats": ["The potential feels no long-range field, and it sets where the ions near the interface end up, and so the interface's dipole. Melting eight pairs again in r²SCAN moved their mean barriers by up to 0.7 eV, and the standard errors leave that out.", "A stack has a gap if r²SCAN gives it over 0.3 eV at its one k-point. The others are averaged in, and the mean is unsound if they are the majority.", "By our own rule, a cell is partly crystallised if its cations' strongest Bragg peak is over half a perfect crystal's. Glassy ones have 0.15 to 0.4 of it, and some lie between.", "The hybrid's gaps of these glasses can miss those of real films by about 2 eV either way. Silica's is 9.9 eV against a measured 8.9 (Afanas'ev and Stesmans, 2000)."], "why_null": "On silicon, melts by this potential put the conduction edges of Al₂O₃, AlN and ZrO₂ 0.9 to 1.7 eV below those from internal photoemission, so such melts' barriers are left null where the cations are mostly Al or mostly Zr.", "against_photoemission": "This very pair wasn't compared. In the check's ZrO₂ on Si, the insulator's conduction edge over the channel's valence edge is 0.57 eV below the median of 3 series of measurements (whose values span 1.0 eV), and the barrier for holes is 0.30 eV above the median of 3 series of measurements (whose values span 0.6 eV). This design may miss by another amount.", "this_stack": {"electron_barrier_ev": null, "hole_barrier_ev": null, "r2scan_gap_at_one_k_point_ev": 1.076}, "mean_of_all_stacks": {"electron_barrier_ev": null, "hole_barrier_ev": null, "percent_with_a_gap": 100.0}, "partly_crystallised": false, "strongest_bragg_peak_of_the_cations": 0.342, "mean_atom_of_the_channel_faces": {"bonds_to_insulator_anions": 2.0, "bonds_to_insulator_cations": 0.0, "bonds_along_the_face": 0.0, "share_with_under_four_bonds": 0.0}, "largest_force_left_ev_angstrom": 0.048, "quench_ps": 13.8, "structure_from_learned_potential": {"lattice_angstrom": [[10.88, 0.0, 0.0], [0.0, 10.88, 0.0], [0.0, 0.0, 30.133]], "sites_fractional": [["Si", 0.9771, 0.9886, 0.4526], ["Si", 0.2791, 0.2753, 0.4579], ["Si", 0.9841, 0.4914, 0.4509], ["Si", 0.2758, 0.7862, 0.4487], ["Si", 0.4802, 0.9961, 0.4502], ["Si", 0.7662, 0.2923, 0.4574], ["Si", 0.4782, 0.4905, 0.4506], ["Si", 0.7848, 0.7773, 0.4484], ["Si", 0.1286, 0.375, 0.4108], ["Si", 0.3732, 0.1351, 0.406], ["Si", 0.1237, 0.8858, 0.4064], ["Si", 0.373, 0.6318, 0.4057], ["Si", 0.625, 0.3842, 0.4074], ["Si", 0.866, 0.1338, 0.4111], ["Si", 0.6295, 0.8836, 0.4085], ["Si", 0.8841, 0.6323, 0.4036], ["Si", 0.0015, 0.2497, 0.3642], ["Si", 0.2505, 0.0067, 0.361], ["Si", 0.0079, 0.7556, 0.3599], ["Si", 0.2486, 0.5009, 0.3623], ["Si", 0.5045, 0.2542, 0.3616], ["Si", 0.7508, 0.0067, 0.3622], ["Si", 0.5055, 0.7534, 0.3622], ["Si", 0.7517, 0.5052, 0.3613], ["Si", 0.125, 0.125, 0.3159], ["Si", 0.375, 0.375, 0.3159], ["Si", 0.125, 0.625, 0.3159], ["Si", 0.375, 0.875, 0.3159], ["Si", 0.625, 0.125, 0.3159], ["Si", 0.875, 0.375, 0.3159], ["Si", 0.625, 0.625, 0.3159], ["Si", 0.875, 0.875, 0.3159], ["Si", 0.0, 0.0, 0.2708], ["Si", 0.25, 0.25, 0.2708], ["Si", 0.0, 0.5, 0.2708], ["Si", 0.25, 0.75, 0.2708], ["Si", 0.5, 0.0, 0.2708], ["Si", 0.75, 0.25, 0.2708], ["Si", 0.5, 0.5, 0.2708], ["Si", 0.75, 0.75, 0.2708], ["Si", 0.125, 0.375, 0.2257], ["Si", 0.375, 0.125, 0.2257], ["Si", 0.125, 0.875, 0.2257], ["Si", 0.375, 0.625, 0.2257], ["Si", 0.625, 0.375, 0.2257], ["Si", 0.875, 0.125, 0.2257], ["Si", 0.625, 0.875, 0.2257], ["Si", 0.875, 0.625, 0.2257], ["Si", 0.0, 0.25, 0.1805], ["Si", 0.25, 0.0, 0.1805], ["Si", 0.0, 0.75, 0.1805], ["Si", 0.25, 0.5, 0.1805], ["Si", 0.5, 0.25, 0.1805], ["Si", 0.75, 0.0, 0.1805], ["Si", 0.5, 0.75, 0.1805], ["Si", 0.75, 0.5, 0.1805], ["Si", 0.125, 0.125, 0.1354], ["Si", 0.375, 0.375, 0.1354], ["Si", 0.125, 0.625, 0.1354], ["Si", 0.375, 0.875, 0.1354], ["Si", 0.625, 0.125, 0.1354], ["Si", 0.875, 0.375, 0.1354], ["Si", 0.625, 0.625, 0.1354], ["Si", 0.875, 0.875, 0.1354], ["Si", 0.9974, 0.9989, 0.0892], ["Si", 0.2446, 0.2522, 0.0897], ["Si", 0.0045, 0.4943, 0.0884], ["Si", 0.2492, 0.749, 0.0875], ["Si", 0.4949, 0.9994, 0.0907], ["Si", 0.7529, 0.2511, 0.0913], ["Si", 0.4966, 0.504, 0.0923], ["Si", 0.745, 0.7573, 0.0905], ["Si", 0.1292, 0.3697, 0.0379], ["Si", 0.3642, 0.1198, 0.0465], ["Si", 0.1225, 0.876, 0.0422], ["Si", 0.3758, 0.6174, 0.0426], ["Si", 0.626, 0.3815, 0.0504], ["Si", 0.8674, 0.1224, 0.0443], ["Si", 0.6181, 0.8822, 0.0434], ["Si", 0.8671, 0.6211, 0.0501], ["Si", 0.0094, 0.2199, 0.9977], ["Si", 0.2269, 0.0213, 0.9951], ["Si", 0.99, 0.7386, 0.0054], ["Si", 0.3032, 0.4531, 0.9948], ["Si", 0.5002, 0.2505, 0.0115], ["Si", 0.7014, 0.0447, 0.9989], ["Si", 0.5172, 0.7321, 1.0], ["Si", 0.7224, 0.5254, 0.0034], ["Zr", 0.9719, 0.4005, 0.7489], ["O", 0.519, 0.0509, 0.7933], ["O", 0.2126, 0.5416, 0.8629], ["O", 0.0386, 0.0697, 0.828], ["Zr", 0.0889, 0.0614, 0.7601], ["O", 0.6541, 0.0061, 0.7019], ["O", 0.256, 0.9594, 0.6346], ["O", 0.1289, 0.3196, 0.7785], ["O", 0.7778, 0.4662, 0.9588], ["O", 0.493, 0.8191, 0.7726], ["O", 0.6047, 0.2343, 0.6924], ["Zr", 0.4299, 0.1545, 0.546], ["O", 0.5325, 0.8909, 0.8654], ["O", 0.9349, 0.1824, 0.7624], ["Zr", 0.4935, 0.8405, 0.6991], ["O", 0.3598, 0.2542, 0.7008], ["Ta", 0.2928, 0.1108, 0.6695], ["O", 0.2601, 0.2189, 0.5089], ["Zr", 0.3927, 0.8752, 0.5847], ["O", 0.4591, 0.7851, 0.9544], ["O", 0.3795, 0.8887, 0.4619], ["O", 0.9348, 0.3461, 0.6873], ["O", 0.2805, 0.5014, 0.9428], ["Ta", 0.1271, 0.604, 0.9219], ["O", 0.7297, 0.2352, 0.6102], ["Zr", 0.1149, 0.3763, 0.8454], ["O", 0.1636, 0.4494, 0.6415], ["O", 0.2988, 0.015, 0.5507], ["O", 0.548, 0.3498, 0.8722], ["O", 0.5144, 0.3045, 0.7702], ["Zr", 0.9968, 0.3635, 0.6261], ["O", 0.9829, 0.9304, 0.7264], ["Zr", 0.0585, 0.7502, 0.7382], ["O", 0.515, 0.0724, 0.4954], ["O", 0.7233, 0.2445, 0.8034], ["Zr", 0.712, 0.3687, 0.567], ["O", 0.4869, 0.3193, 0.5699], ["O", 0.9945, 0.7484, 0.8024], ["O", 0.0732, 0.539, 0.7238], ["Zr", 0.319, 0.2888, 0.7684], ["O", 0.0373, 0.9661, 0.5832], ["O", 0.8766, 0.4323, 0.5848], ["O", 0.8074, 0.484, 0.771], ["Zr", 0.3608, 0.9518, 0.7979], ["O", 0.312, 0.3439, 0.8339], ["O", 0.1436, 0.1218, 0.6967], ["Zr", 0.86, 0.6306, 0.8305], ["O", 0.2941, 0.9968, 0.8603], ["O", 0.4107, 0.3469, 0.9815], ["O", 0.1197, 0.1236, 0.9803], ["Zr", 0.3954, 0.4405, 0.8801], ["O", 0.0007, 0.5, 0.8165], ["Ta", 0.8655, 0.1344, 0.8201], ["O", 0.2234, 0.7466, 0.9063], ["O", 0.7142, 0.2809, 0.5079], ["Zr", 0.1504, 0.0744, 0.893], ["O", 0.3943, 0.6847, 0.7108], ["Zr", 0.518, 0.4042, 0.7045], ["O", 0.8837, 0.7124, 0.7211], ["Zr", 0.8731, 0.8595, 0.5866], ["O", 0.9348, 0.8166, 0.647], ["O", 0.5318, 0.5558, 0.4943], ["O", 0.4838, 0.7726, 0.5412], ["O", 0.0094, 0.6796, 0.8831], ["Zr", 0.1234, 0.829, 0.6247], ["O", 0.2496, 0.4915, 0.5571], ["Zr", 0.1573, 0.7172, 0.8337], ["O", 0.9285, 0.2547, 0.9545], ["O", 0.621, 0.628, 0.9876], ["O", 0.9207, 0.271, 0.8566], ["O", 0.7402, 0.9948, 0.9511], ["Zr", 0.8646, 0.3782, 0.9108], ["O", 0.4934, 0.8304, 0.6354], ["Zr", 0.6751, 0.8819, 0.8234], ["O", 0.9005, 0.7962, 0.9687], ["O", 0.1625, 0.2509, 0.8928], ["O", 0.2204, 0.7388, 0.4951], ["O", 0.0276, 0.4557, 0.9099], ["O", 0.3388, 0.776, 0.8338], ["O", 0.4735, 0.5528, 0.838], ["O", 0.6354, 0.5361, 0.5743], ["O", 0.1658, 0.7312, 0.6812], ["Zr", 0.1449, 0.6338, 0.5395], ["O", 0.2535, 0.7468, 0.5887], ["Ta", 0.6169, 0.6672, 0.5354], ["O", 0.3841, 0.3808, 0.4668], ["O", 0.6638, 0.4932, 0.6832], ["Zr", 0.3805, 0.8591, 0.9006], ["O", 0.3957, 0.0038, 0.7054], ["O", 0.7306, 0.694, 0.4881], ["O", 0.8789, 0.3903, 0.4634], ["Zr", 0.6292, 0.1389, 0.7541], ["O", 0.7805, 0.777, 0.8695], ["O", 0.763, 0.0083, 0.7785], ["Zr", 0.6434, 0.1047, 0.6409], ["O", 0.5665, 0.5346, 0.7607], ["O", 0.2179, 0.6538, 0.7749], ["Zr", 0.8175, 0.8895, 0.6949], ["Zr", 0.2443, 0.5568, 0.6922], ["O", 0.7823, 0.9794, 0.6317], ["O", 0.725, 0.7756, 0.5693], ["Zr", 0.1287, 0.1008, 0.55], ["Zr", 0.3313, 0.3931, 0.6018], ["O", 0.1815, 0.8913, 0.7748], ["O", 0.5076, 0.0561, 0.5974], ["O", 0.7646, 0.4852, 0.8608], ["O", 0.0372, 0.0571, 0.4953], ["O", 0.5997, 0.1554, 0.988], ["O", 0.4011, 0.4769, 0.6553], ["O", 0.2784, 0.9879, 0.945], ["O", 0.0856, 0.6386, 0.9811], ["O", 0.3408, 0.4678, 0.7423], ["O", 0.2689, 0.1119, 0.7779], ["O", 0.0155, 0.727, 0.5753], ["Zr", 0.8538, 0.8948, 0.9149], ["Zr", 0.4091, 0.6476, 0.78], ["O", 0.6684, 0.7733, 0.7008], ["O", 0.7911, 0.016, 0.8601], ["O", 0.0541, 0.2275, 0.5884], ["O", 0.0158, 0.9679, 0.9106], ["O", 0.7238, 0.7154, 0.7929], ["Zr", 0.6312, 0.4158, 0.8167], ["Zr", 0.7236, 0.6099, 0.7285], ["O", 0.0356, 0.5496, 0.4963], ["O", 0.8816, 0.8791, 0.4714], ["O", 0.2985, 0.2061, 0.6125]]}, "structure_after_r2scan": {"lattice_angstrom": [[10.88, 0.0, 0.0], [0.0, 10.88, 0.0], [0.0, 0.0, 30.133]], "sites_fractional": [["Si", 0.978, 0.9871, 0.4511], ["Si", 0.2825, 0.2724, 0.4564], ["Si", 0.9854, 0.489, 0.4498], ["Si", 0.2753, 0.7844, 0.4477], ["Si", 0.4823, 0.9918, 0.4482], ["Si", 0.767, 0.2917, 0.4559], ["Si", 0.479, 0.4897, 0.4488], ["Si", 0.7864, 0.7742, 0.447], ["Si", 0.1295, 0.3721, 0.4107], ["Si", 0.3755, 0.133, 0.4052], ["Si", 0.1241, 0.8848, 0.4059], ["Si", 0.3719, 0.6306, 0.4052], ["Si", 0.6262, 0.3839, 0.4067], ["Si", 0.8663, 0.1333, 0.4109], ["Si", 0.631, 0.88, 0.4078], ["Si", 0.8861, 0.6305, 0.4029], ["Si", 0.0012, 0.2492, 0.3637], ["Si", 0.2509, 0.006, 0.3605], ["Si", 0.0081, 0.7553, 0.3593], ["Si", 0.2481, 0.4995, 0.3619], ["Si", 0.505, 0.2542, 0.361], ["Si", 0.7512, 0.0058, 0.3618], ["Si", 0.5047, 0.7523, 0.3616], ["Si", 0.7526, 0.505, 0.3607], ["Si", 0.125, 0.125, 0.3159], ["Si", 0.375, 0.375, 0.3159], ["Si", 0.125, 0.625, 0.3159], ["Si", 0.375, 0.875, 0.3159], ["Si", 0.625, 0.125, 0.3159], ["Si", 0.875, 0.375, 0.3159], ["Si", 0.625, 0.625, 0.3159], ["Si", 0.875, 0.875, 0.3159], ["Si", 0.0, 0.0, 0.2708], ["Si", 0.25, 0.25, 0.2708], ["Si", 0.0, 0.5, 0.2708], ["Si", 0.25, 0.75, 0.2708], ["Si", 0.5, 0.0, 0.2708], ["Si", 0.75, 0.25, 0.2708], ["Si", 0.5, 0.5, 0.2708], ["Si", 0.75, 0.75, 0.2708], ["Si", 0.125, 0.375, 0.2257], ["Si", 0.375, 0.125, 0.2257], ["Si", 0.125, 0.875, 0.2257], ["Si", 0.375, 0.625, 0.2257], ["Si", 0.625, 0.375, 0.2257], ["Si", 0.875, 0.125, 0.2257], ["Si", 0.625, 0.875, 0.2257], ["Si", 0.875, 0.625, 0.2257], ["Si", 0.0, 0.25, 0.1805], ["Si", 0.25, 0.0, 0.1805], ["Si", 0.0, 0.75, 0.1805], ["Si", 0.25, 0.5, 0.1805], ["Si", 0.5, 0.25, 0.1805], ["Si", 0.75, 0.0, 0.1805], ["Si", 0.5, 0.75, 0.1805], ["Si", 0.75, 0.5, 0.1805], ["Si", 0.125, 0.125, 0.1354], ["Si", 0.375, 0.375, 0.1354], ["Si", 0.125, 0.625, 0.1354], ["Si", 0.375, 0.875, 0.1354], ["Si", 0.625, 0.125, 0.1354], ["Si", 0.875, 0.375, 0.1354], ["Si", 0.625, 0.625, 0.1354], ["Si", 0.875, 0.875, 0.1354], ["Si", 0.9988, 0.9963, 0.0892], ["Si", 0.2466, 0.2495, 0.0897], ["Si", 0.0069, 0.4918, 0.0884], ["Si", 0.2514, 0.7449, 0.0875], ["Si", 0.4979, 0.9962, 0.0908], ["Si", 0.7554, 0.2488, 0.0911], ["Si", 0.4998, 0.5007, 0.092], ["Si", 0.7476, 0.7542, 0.0904], ["Si", 0.1311, 0.3649, 0.0369], ["Si", 0.367, 0.1167, 0.0471], ["Si", 0.122, 0.8694, 0.0423], ["Si", 0.3777, 0.6121, 0.0419], ["Si", 0.6283, 0.3772, 0.0497], ["Si", 0.8684, 0.1182, 0.0438], ["Si", 0.62, 0.8776, 0.0431], ["Si", 0.869, 0.6166, 0.0497], ["Si", 0.0133, 0.212, 0.9973], ["Si", 0.2304, 0.0133, 0.9978], ["Si", 0.9901, 0.7328, 0.0041], ["Si", 0.3061, 0.4464, 0.9947], ["Si", 0.5027, 0.2454, 0.011], ["Si", 0.7025, 0.0397, 0.9986], ["Si", 0.522, 0.7238, 0.0005], ["Si", 0.7265, 0.519, 0.0028], ["Zr", 0.9744, 0.3821, 0.7481], ["O", 0.5282, 0.0324, 0.7923], ["O", 0.2143, 0.5293, 0.8624], ["O", 0.0374, 0.0524, 0.8274], ["Zr", 0.0961, 0.0423, 0.7614], ["O", 0.6565, 0.9911, 0.7016], ["O", 0.2561, 0.9515, 0.6329], ["O", 0.1323, 0.3021, 0.7784], ["O", 0.7811, 0.4581, 0.9579], ["O", 0.4953, 0.8054, 0.7722], ["O", 0.6053, 0.2203, 0.6916], ["Zr", 0.4325, 0.1463, 0.5436], ["O", 0.5234, 0.8842, 0.8615], ["O", 0.9392, 0.165, 0.7617], ["Zr", 0.4983, 0.8292, 0.6986], ["O", 0.3577, 0.2449, 0.7004], ["Ta", 0.2949, 0.1014, 0.668], ["O", 0.2654, 0.2136, 0.5075], ["Zr", 0.395, 0.8675, 0.5835], ["O", 0.4656, 0.7733, 0.9537], ["O", 0.3801, 0.8865, 0.4602], ["O", 0.9409, 0.3284, 0.6863], ["O", 0.2813, 0.4929, 0.9422], ["Ta", 0.1276, 0.5914, 0.921], ["O", 0.7213, 0.2196, 0.6076], ["Zr", 0.1167, 0.3643, 0.845], ["O", 0.1655, 0.4407, 0.64], ["O", 0.302, 0.0076, 0.5486], ["O", 0.5497, 0.3331, 0.8712], ["O", 0.516, 0.2877, 0.7695], ["Zr", 0.998, 0.3547, 0.6249], ["O", 0.9934, 0.9121, 0.7269], ["Zr", 0.0603, 0.7306, 0.7376], ["O", 0.5198, 0.067, 0.4936], ["O", 0.7271, 0.2299, 0.8014], ["Zr", 0.7058, 0.3598, 0.5665], ["O", 0.4879, 0.3114, 0.5689], ["O", 0.9954, 0.7322, 0.8007], ["O", 0.0758, 0.522, 0.7227], ["Zr", 0.3208, 0.2735, 0.7685], ["O", 0.0406, 0.9578, 0.5821], ["O", 0.8708, 0.4208, 0.5861], ["O", 0.8108, 0.4671, 0.7675], ["Zr", 0.3695, 0.9371, 0.8033], ["O", 0.3135, 0.331, 0.8338], ["O", 0.1488, 0.1047, 0.6977], ["Zr", 0.8622, 0.6196, 0.8307], ["O", 0.2886, 0.98, 0.8632], ["O", 0.4135, 0.3408, 0.9803], ["O", 0.1236, 0.1137, 0.9784], ["Zr", 0.3986, 0.4268, 0.8799], ["O", 0.0002, 0.4831, 0.8154], ["Ta", 0.8713, 0.1194, 0.8198], ["O", 0.2221, 0.7369, 0.9055], ["O", 0.7141, 0.2774, 0.5066], ["Zr", 0.1536, 0.0612, 0.8999], ["O", 0.3987, 0.672, 0.7108], ["Zr", 0.5187, 0.3907, 0.7042], ["O", 0.8862, 0.6971, 0.7192], ["Zr", 0.8772, 0.8539, 0.5871], ["O", 0.9401, 0.8106, 0.6477], ["O", 0.5339, 0.5548, 0.4924], ["O", 0.4896, 0.7712, 0.5395], ["O", 0.0115, 0.668, 0.881], ["Zr", 0.1262, 0.8182, 0.625], ["O", 0.2533, 0.4861, 0.5558], ["Zr", 0.1602, 0.7106, 0.8332], ["O", 0.9335, 0.2435, 0.9533], ["O", 0.6275, 0.623, 0.9864], ["O", 0.921, 0.2562, 0.856], ["O", 0.7405, 0.9896, 0.9504], ["Zr", 0.8645, 0.3651, 0.9106], ["O", 0.4931, 0.819, 0.6349], ["Zr", 0.674, 0.8702, 0.8209], ["O", 0.9001, 0.7868, 0.9666], ["O", 0.1608, 0.2361, 0.8912], ["O", 0.2222, 0.7372, 0.4947], ["O", 0.0275, 0.4443, 0.9085], ["O", 0.3452, 0.7553, 0.8348], ["O", 0.4777, 0.5357, 0.8369], ["O", 0.6354, 0.5311, 0.573], ["O", 0.17, 0.7171, 0.6807], ["Zr", 0.1483, 0.629, 0.5386], ["O", 0.2568, 0.7391, 0.5879], ["Ta", 0.6212, 0.663, 0.534], ["O", 0.3859, 0.3793, 0.4652], ["O", 0.6635, 0.4792, 0.6819], ["Zr", 0.3807, 0.8441, 0.902], ["O", 0.4078, 0.9982, 0.6995], ["O", 0.7352, 0.6883, 0.4867], ["O", 0.8786, 0.3903, 0.4633], ["Zr", 0.6334, 0.1252, 0.7528], ["O", 0.7789, 0.7665, 0.8681], ["O", 0.7696, 0.989, 0.7758], ["Zr", 0.6414, 0.0896, 0.64], ["O", 0.5697, 0.5189, 0.7599], ["O", 0.2197, 0.6393, 0.7746], ["Zr", 0.8213, 0.878, 0.6966], ["Zr", 0.2479, 0.5433, 0.6919], ["O", 0.7841, 0.9687, 0.6323], ["O", 0.7316, 0.7707, 0.5671], ["Zr", 0.1311, 0.0926, 0.5489], ["Zr", 0.3315, 0.3848, 0.6004], ["O", 0.1885, 0.8742, 0.7797], ["O", 0.5073, 0.0447, 0.5955], ["O", 0.7666, 0.471, 0.8587], ["O", 0.0395, 0.0539, 0.4941], ["O", 0.6008, 0.1503, 0.9866], ["O", 0.4027, 0.4639, 0.6549], ["O", 0.2837, 0.975, 0.948], ["O", 0.0843, 0.6321, 0.9793], ["O", 0.3442, 0.4542, 0.7423], ["O", 0.2788, 0.0936, 0.7782], ["O", 0.0191, 0.7187, 0.5763], ["Zr", 0.8494, 0.886, 0.9141], ["Zr", 0.4109, 0.6331, 0.7797], ["O", 0.6721, 0.7593, 0.6987], ["O", 0.7859, 0.0041, 0.858], ["O", 0.0564, 0.2224, 0.5862], ["O", 0.0119, 0.9585, 0.9094], ["O", 0.728, 0.7019, 0.7915], ["Zr", 0.6332, 0.3989, 0.8161], ["Zr", 0.7255, 0.5951, 0.7273], ["O", 0.0391, 0.547, 0.4951], ["O", 0.8824, 0.8776, 0.4692], ["O", 0.2987, 0.1979, 0.6115]]}, "definitions": "The barrier for holes is the channel's valence edge less the insulator's, and that for electrons is the insulator's conduction edge less the channel's. By our own rule, the glass's valence edge passes over one filled level for every 20 anions, which in oxides usually puts it 0.2 to 0.7 eV under the highest, and with nitrogen can put it further. Its conduction edge passes over up to as many empty levels that are spread over fewer than ten atoms.", "run_times": ["r²SCAN and HSE06 on the channel's crystal in our DFT code (8 atoms): 26 s on 16 vCPUs (Intel Xeon).", "melt, quench and vibrations of the glass with PET-MAD, 6 runs (107 atoms): 2,308 to 2,404 s each on 4 vCPUs (AMD EPYC).", "r²SCAN relaxation of the glass in our DFT code, 6 runs (107 atoms): 113 to 614 s each on 16 vCPUs (AMD EPYC, Intel Xeon).", "levels of the glass in our DFT code, once with HSE06 and twice with dielectric-dependent PBE0, 6 runs (107 atoms): 336 to 632 s each on 16 vCPUs (AMD EPYC, Intel Xeon).", "melt and quench of the insulator on the channel with PET-MAD, 10 runs (214 atoms): 553 to 1,282 s each on 16 vCPUs (AMD EPYC, Intel Xeon).", "r²SCAN relaxation of the stack in our DFT code, 10 runs (214 atoms): 84 to 175 s each on 16 vCPUs (AMD EPYC, Intel Xeon)."]}